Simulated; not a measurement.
{"formula": "Bi2S3", "space_group": "Pnma", "property": "band gap under pressure", "method": {"name": "r²SCAN+rVV10, from cells of slightly less and more volume with the shape and atoms relaxed, at 0 K", "program": "our DFT code", "known_error": "In our tests of r²SCAN on nine mostly stiff crystals without moments, the gap's dE/d ln V was on average 1.0 eV from the measured one and its dE/dP 7 meV per GPa, though a soft crystal's error per GPa can be many times that."}, "notes": ["Its molecules, chains or layers are only weakly bound to one another, so the modulus, and any slope per GPa, is rough.", "The slopes leave out spin–orbit coupling, which can change them.", "The remaining notes are on the crystal's structure and ground state.", "Without spin–orbit coupling, the gap in r²SCAN+rVV10 of a compound of Pb, Bi or Po can be far wider than the real one, as it is in PbTe and Bi₂Te₃.", "With spin–orbit coupling a gap in r²SCAN+rVV10 is usually too narrow, so it needn't be nearer the real one than the gap without."], "caution": "The crystal's structure or ground state is in some doubt; see the notes after the results.", "values": {"gap_slope_with_pressure_meV_per_GPa": null, "gap_slope_with_log_volume_eV": null, "least_direct_gap_slope_with_log_volume_eV": 1.78, "hydrostatic_bulk_modulus_GPa": 33.7}, "measured": ["The measured bulk modulus is 36.6 GPa (quoted by Lora da Silva et al., arXiv:2206.01025, 2022).", "Crystals usually soften as they warm, so a modulus that is measured at room temperature tends to lie below the true one at 0 K.", "Measured: bulk modulus 38.9 GPa (powder, pressure-volume equation of state).", "Measured: bulk modulus 36.6 GPa (pressure-volume equation of state).", "Measured: bulk modulus 36.6 GPa."], "structure": {"cell": {"a": 11.361, "b": 3.987, "c": 11.076}, "sites": [["Bi", "4c", 0.0132, 0.25, 0.1742], ["Bi", "4c", 0.3393, 0.25, 0.9672], ["S", "4c", 0.0491, 0.25, 0.6286], ["S", "4c", 0.2141, 0.25, 0.3067], ["S", "4c", 0.3784, 0.25, 0.5573]], "relaxed_in": "r²SCAN+rVV10", "starting_structure": "a measured one from the Crystallography Open Database"}, "ground_state": {"method": "r²SCAN+rVV10", "program": "our DFT code", "energy_above_hull_meV_per_atom": 0, "band_gap_eV": 1.6, "band_gap_with_spin_orbit_eV": 1.13, "magnetic_order": "none"}, "notes_on_the_results": {"notes": ["With 2% less and more volume (steps of 0.02 in ln V), and the shape and atoms relaxed, the pressure changes by +0.74 and −0.61 GPa, which is a bulk modulus of 33.7 GPa. Each 1% of volume changes a by 0.59%, b by 0.13% and c by 0.28%.", "The r²SCAN+rVV10 gap changes by −71 meV when squeezed and by +44 meV when stretched. Those make no single slope, as the bottom of the conduction bands moves to another k-point when stretched. The squeezed side alone gives a dE/d ln V of 3.53 eV and the stretched side 2.20, and neither counts as a result.", "The least direct gap changes by −38 meV when squeezed and by +34 meV when stretched, so its dE/d ln V is 1.78 eV and its dE/dP is −52.9 meV per GPa.", "The remaining notes are on the crystal's structure and ground state.", "Only estimates put some other structures of this formula higher, so one may still be lower. They rest partly on a stored DFT result in ABINIT's r²SCAN, shifted by a fit to the scale of our DFT code's r²SCAN+rVV10, and partly on a structure that a learned potential relaxed, and DFT didn't."]}, "run_times": {"this_property": ["Our DFT code, r²SCAN+rVV10 relaxation in a fixed cell, 8 runs (20 atoms, 90 k-points): from 50 s (3 steps) to 4.0 min (7 steps) on 16 vCPUs (Intel Xeon), summing to 20 min.", "Our DFT code, r²SCAN+rVV10 single point with band energies, 3 runs (20 atoms, 20 k-points): from 15 s (bands at 27 k-points) to 42 s (bands at 26 k-points) on 16 vCPUs (Intel Xeon), summing to 82 s.", "Together these used 5.7 vCPU-hours."]}}